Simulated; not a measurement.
{"formula": "Sc2CrFeSi2C", "space_group": "Cm", "property": "plasma frequency and Fermi velocity", "method": {"name": "r²SCAN", "program": "The DFT code and BoltzTraP2 26.3.1", "known_error": "In our tests on 28 metals, its plasma frequencies missed the measured ones by 13% in the median and were mostly too high, most of all in the magnets Fe and FeSn, at 1.7 and 2.6 times the measured."}, "notes": ["BoltzTraP2 interpolated the bands from 827 irreducible k-points. The sums over the Fermi surface are at 300 K, without spin–orbit coupling. The plasma frequency is Drude's, unscreened. All electrons are taken to have one mean free path λ, which isn't calculated. Correlations that make electrons heavier are left out.", "These are the figures of the magnetic order that is given, and can change much with that order.", "The remaining notes are on the crystal's structure and ground state.", "r²SCAN puts the magnetic metals Cr, Fe and Co too low in energy beside many of their compounds, so one that has been made can seem unstable, most of all where that element is among its competing phases.", "r²SCAN can give a metal moments that are too large, or that the real one lacks, and can choose the wrong order."], "values": {"plasma_frequency_eV": 2.1, "rms_fermi_velocity_1e5_m_per_s": 2.36, "resistivity_times_mean_free_path_1e-16_ohm_m2": 28.1, "lowest_plasma_frequency_eV": 1.32, "highest_plasma_frequency_eV": 2.76, "resistivity_times_mean_free_path_along_best_axis_1e-16_ohm_m2": 17.0, "resistivity_times_mean_free_path_along_worst_axis_1e-16_ohm_m2": 81.1}, "structure": {"cell": {"a": 10.272, "b": 3.617, "c": 6.591, "beta": 125.91}, "sites": [["Sc", "2a", 0, 0, 0], ["Sc", "2a", 0.1317, 0, 0.5715], ["Cr", "2a", 0.3628, 0, 0.2025], ["Fe", "2a", 0.7715, 0, 0.375], ["Si", "2a", 0.4211, 0, 0.6128], ["Si", "2a", 0.7037, 0, 0.9571], ["C", "2a", 0.5657, 0, 0.2867]], "relaxed_in": "r²SCAN", "starting_structure": "a calculated one from the Open Quantum Materials Database"}, "ground_state": {"method": "r²SCAN", "program": "dft", "energy_above_hull_meV_per_atom": 17, "magnetic_order": "antiferromagnetic"}, "notes_on_the_results": {"notes": ["The plasma frequency is 2.76 eV along b, 1.98 at 10° from a and 1.32 at 10° from the normal to the ab plane, with a root mean square of 2.10. On their own k-mesh, these sums have 0.43 states per eV and atom at the Fermi level.", "The resistivity times λ is 17.0 × 10⁻¹⁶ Ω m² along b, 28.2 at 6° from a and 81.1 at 6° from the normal to the ab plane, with a harmonic mean of 28.1."]}, "run_times": {"this_property": ["r²SCAN single point with band energies, 6 runs (14 atoms, 480 k-points, spin-polarised): from 42 s (bands at 128 k-points) to 76 s (bands at 320 k-points) on 16 vCPUs (AMD EPYC), summing to 6.6 min.", "BoltzTraP2, band interpolation and Boltzmann transport, 3 runs (14 atoms, 10 bands): from 4 s (128 irreducible k-points) to 5 s (827 irreducible k-points) on 4 vCPUs (AMD EPYC), summing to 13 s.", "Together these used 1.8 vCPU-hours."]}}